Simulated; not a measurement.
{"formula": "Tb3Co2Ge4", "space_group": "C2/m", "property": "electric field gradients and quadrupole couplings", "method": {"name": "r²SCAN", "program": "our DFT code", "known_error": "In our tests on 74 crystals, none a known magnet or with a U, 83 quadrupole couplings lay typically 10% from the measured ones, but small ones can be far off, and in four salts with nearly degenerate d orbitals Fe's Mössbauer splittings were mostly 1.6 to 3 times too large."}, "notes": ["The gradients are for atoms at rest. Vzz is the tensor's principal value of largest size. A coupling is the size of eQVzz/h, for the isotope's tabulated quadrupole moment Q (Stone, IAEA, INDC(NDS)-0833, 2021). A site's number counts its element's sites in the structure's order.", "The gradients are those of the magnetic state, whose order, uneven filling of the orbitals or slight distortion can give a site a gradient or an asymmetry that the structure's symmetry forbids. Where it makes a site's atoms differ, the largest is given. An NQR line leaves out the hyperfine field of that order, which would split it.", "In our tests on five metals of lanthanides with 4f in the core, each relaxed in both codes, our DFT code's and VASP's gradients at atoms other than the lanthanide and Pt differed by up to a quarter, and small ones and their asymmetries by more.", "Any hyperfine field from the 4f moments of Tb is left out.", "The remaining notes are on the crystal's structure and ground state.", "Tb is calculated as trivalent, with its 4f electrons held in the core, so their moment and levels are left out. Its PAW file is pslibrary's, regenerated with an added f projector that was set by agreement with VASP.", "r²SCAN puts the magnetic metals Cr, Fe and Co too low in energy beside many of their compounds, so one that has been made can seem unstable, most of all where that element is among its competing phases.", "A non-collinear magnetic order, of which none was calculated, may be lower.", "r²SCAN can give a metal moments that are too large, or that the real one lacks, and can choose the wrong order."], "caution": "Some of these results are doubtful; see the notes after them.", "structure": {"cell": {"a": 10.646, "b": 4.16, "c": 8.059, "beta": 107.89}, "sites": [["Tb", "2a", 0, 0, 0], ["Tb", "4i", 0.3752, 0, 0.3089], ["Co", "4i", 0.3105, 0, 0.6339], ["Ge", "4i", 0.0981, 0, 0.3999], ["Ge", "4i", 0.2898, 0, 0.9209]], "relaxed_in": "r²SCAN", "starting_structure": "a calculated one from the Materials Project"}, "values": {"sites": {"Tb1": {"Vzz_1e21_V_per_m2": null}, "Tb2": {"Vzz_1e21_V_per_m2": null}, "Co": {"Vzz_1e21_V_per_m2": 4.78, "asymmetry": 0.86, "Vzz_axis": "at 86° to its shortest bond (to Ge)", "isotope": "59Co", "quadrupole_coupling_size_MHz": 48.6, "highest_NQR_line_MHz": 9.58}, "Ge1": {"Vzz_1e21_V_per_m2": 9.87, "asymmetry": 0.87, "isotope": "73Ge", "quadrupole_coupling_size_MHz": 46.8, "highest_NQR_line_MHz": 7.29}, "Ge2": {"Vzz_1e21_V_per_m2": -12.6, "asymmetry": 0.18, "isotope": "73Ge", "quadrupole_coupling_size_MHz": 59.8, "highest_NQR_line_MHz": 9.94}}}, "ground_state": {"method": "r²SCAN", "program": "our DFT code", "energy_above_hull_meV_per_atom": 16, "magnetic_order_without_4f_moments": "antiferromagnetic"}, "notes_on_the_results": {"notes": ["In 10²¹ V/m², Vzz comes out as +1.28 (asymmetry 0.27) at Tb1 and −4.03 (asymmetry 0.52) at Tb2. That isn't given as a value, since the 4f electrons are frozen as a round shell, which leaves out their own gradient.", "By Löwdin's projections, Co's d orbitals hold 7.88 electrons, and dxy + dx²−y² − (dxz + dyz)/2 − dz² is +0.11, with z along the axis of Vzz. These counts move charge from anions to cations, so they compare only between sites with like neighbours, and to about 0.03 electron. A positive imbalance makes Vzz more positive, but uneven p orbitals, which aren't counted, often outweigh it.", "At Ge1 and Ge2, a coarser mesh of k-points may change the gradient by up to a quarter, or by 0.04 × 10²¹ V/m² where it is small.", "Where the asymmetry is near 1, Vzz's sign and axis say little."]}, "run_times": {"this_property": ["Our DFT code, r²SCAN single point with electric field gradients, 2 runs (18 atoms, spin-polarised): 1.7 min (270 k-points) and 2.8 min (616 k-points) on 16 vCPUs (AMD EPYC).", "Our DFT code, r²SCAN single point (18 atoms, 270 k-points, spin-polarised): 1.9 min on 16 vCPUs (AMD EPYC).", "Together these used 1.7 vCPU-hours."]}}